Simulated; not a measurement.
{"formula": "CsBiNb2O7", "space_group": "Pmc2_1", "property": "lattice thermal conductivity", "of": {"temperature_K": 600}, "method": {"name": "the phonons' Boltzmann equation with three-phonon, four-phonon and isotope scattering, and wave-like tunnelling between branches, on forces from r²SCAN", "program": "The DFT code, phono3py 4.13 and FourPhonon 1.3, with our own scripts for the force constants", "known_error": "In our tests near 300 K, some in PBEsol, crystals that were too anharmonic for this method or had imaginary modes came out at 0.3 to 4 times the measured value."}, "notes": ["The crystal is taken as perfectly ordered, and any mixing of its elements on one kind of site, as in a solid solution, would usually lower the conductivity, and greatly if their masses differ widely.", "Wavevectors q are in the reciprocal axes of the conventional cell.", "The vibrations are calculated without spin–orbit coupling, which can shift them with such heavy atoms."], "caution": "Some of these results are doubtful; see the notes after them.", "structure": {"cell": {"a": 11.539, "b": 5.417, "c": 5.495}, "sites": [["Cs", "2a", 0, 0.2426, 0], ["Bi", "2b", 0.5, 0.223, 0.0585], ["Nb", "4c", 0.2932, 0.2543, 0.4933], ["O", "2b", 0.5, 0.1773, 0.4547], ["O", "4c", 0.1409, 0.2752, 0.4968], ["O", "4c", 0.3169, 0.0547, 0.1737], ["O", "4c", 0.3409, 0.4664, 0.7626]], "relaxed_in": "r²SCAN", "starting_structure": "a calculated one from the Materials Project"}, "values": {"conductivity_W_per_m_K": null}, "ground_state": {"method": "r²SCAN", "program": "dft", "energy_above_hull_meV_per_atom": 0, "magnetic_order": "none"}, "notes_on_the_results": {"notes": ["The conductivity isn't settled, since at 600 K the calculated widths of its phonons are on average 9.3% of their frequencies, and we trust this perturbation theory only up to 8%. The fitted force constants give no imaginary phonon.", "The solution itself came to 1.27 W/(m K), as a mean over directions. That and the figures below may be far off, and count as no values. In our tests, crystals that were too anharmonic mostly came out at 0.4 to 0.9 times their measured conductivities, but CuI at 4 times. The force constants were fitted to the forces in 70 randomly displaced supercells, with Born charges found by perturbation theory with r²SCAN.", "By direction, the solution came to 0.75 W/(m K) along a, 1.50 along b and 1.55 along c.", "The heat capacity is 2.48 MJ/(m³ K). In displacements as large as classical thermal motion's, the cubic forces are 21% of the harmonic ones. The strongest bonds set that figure, which says little of a loosely held atom. Over all the modes, most of which carry little heat, the phonons' widths are on average 9.3% of their frequencies. Four-phonon collisions make 21% of the scattering of those that carry the heat.", "Half of the heat is carried by phonons below 45 cm⁻¹, and nine tenths below 648, in a spectrum that reaches 944 and whose widest gap runs from 783 to 868. Half is carried by free paths of over 3.8 nm, in modes that hold 0.85% of the heat capacity. Half is carried by phonons that are faster than 2.1 km/s, and half by those that live longer than 2.8 ps. These medians follow whichever modes still carry the heat, so more scattering can raise them. Those figures are of the mean over directions. In the worst one, half of the heat is carried by modes that hold 0.15% of the heat capacity, and the carriers' velocities have a median component that way of 1.8 km/s, and their lifetimes a median of 7.0 ps. In the best, those are 0.85%, 1.9 km/s and 1.9 ps.", "By frequency, in steps of 100 cm⁻¹ from zero, the shares of the heat are 66, 9, 5, 4, 2, 2, 6 and 3%, with 3% above 800. By branch, counted from the lowest at each wavevector, the first 6 carry 17, 18, 15, 4, 2 and 1%, and the other 60 together 42%.", "These are the 8 modes with the largest shares of the heat on this mesh of 243 wavevectors, each with its number of equivalent wavevectors, its frequency, speed and lifetime, and their joint share: branch 3 at q = (0, 0, 1/9), ×2, 30 cm⁻¹, 4.0 km/s, 14 ps, 4.8%; branch 3 at q = (0, 1/9, 0), ×2, 31 cm⁻¹, 4.1 km/s, 11 ps, 4.1%; branch 2 at q = (0, 1/9, 0), ×2, 25 cm⁻¹, 3.2 km/s, 17 ps, 3.7%; branch 2 at q = (0, 0, 1/9), ×2, 22 cm⁻¹, 3.1 km/s, 17 ps, 3.5%; branch 3 at q = (1/3, 0, 0), ×2, 31 cm⁻¹, 2.8 km/s, 12 ps, 3.0%; branch 1 at q = (1/3, 1/9, 0), ×4, 24 cm⁻¹, 1.9 km/s, 14 ps, 2.8%; branch 1 at q = (1/3, 0, 1/9), ×4, 22 cm⁻¹, 1.9 km/s, 13 ps, 2.4%; branch 2 at q = (1/3, 1/9, 1/9), ×8, 32 cm⁻¹, 2.0 km/s, 7.2 ps, 2.4%. The modes nearest Γ also stand for the longer waves that the mesh misses, so their shares, and those of the lowest frequencies, depend on the mesh. The four-phonon rates are sampled at random, so the lifetime and share of a mode that is scattered mostly that way can be far off.", "It would be 20% higher without four-phonon scattering, the same with one isotope of each element, and the same by relaxation times, which treat every collision as resisting the flow. Tunnelling between modes gives 43% of it, or 0.55 W/(m K), which is left out of the shares of the heat above. Our own correction for the longest sound waves, which phono3py's mesh samples poorly, gives 8% of the conductivity. In grains of 100 nm, whose walls scatter every phonon, it is 1.17 W/(m K), or 92% as much. That includes 0.55 W/(m K) of tunnelling, which was calculated again with the walls' scattering added to the modes' widths. Of the heat in those grains, tunnelling aside, half is carried below 54 cm⁻¹ and nine tenths below 657, and the lowest three branches carry 44%. With tunnelling, the conductivity within such a grain is 0.69 W/(m K) along a, 1.40 along b and 1.43 along c. Tunnelling isn't calculated again for the mean values without four-phonon scattering and with one isotope of each element, but is held at 0.55 W/(m K).", "By the fitted force constants, the lowest optical mode at Γ is 41 cm⁻¹, moving the atoms mostly along a, with 99% of its kinetic energy on Cs; and the lowest mode of the waves that double the cell, at q = (1/2, 0, 0), is 21 cm⁻¹, moving the atoms mostly along b, with 40% of its kinetic energy on Bi, 31% on Nb and 19% on O. Under 40 cm⁻¹ the fit can be off by tens of cm⁻¹, and can hide a weak instability. A mode can be low because its atoms are heavy, so these shares needn't show which atom is held most loosely.", "At 600 K its phonons are strongly damped. Heat then also shifts their frequencies, which is left out, and can change the value by a third or more.", "A separate calculation of its harmonic spectrum, by frozen waves, found no imaginary mode at its own wavevectors.", "The remaining notes are on the crystal's structure and ground state.", "Without spin–orbit coupling, a wide gap in r²SCAN of an oxide of Bi is typically within about 10% of the measured edge of absorption."]}, "run_times": {"this_property": ["Drawing of randomly displaced supercells: 2 s on 4 vCPUs (AMD EPYC).", "r²SCAN single point, 20 runs: from 11 s (66 atoms, 2 k-points) to 32 s (110 atoms, 1 k-point) on 4 vCPUs (AMD EPYC), summing to 7.5 min.", "r²SCAN single point, 54 runs: from 8 s (66 atoms, 4 k-points) to 42 s (110 atoms, 2×2×2 k-mesh) on 16 vCPUs (AMD EPYC), summing to 15 min.", "r²SCAN DFPT permittivity and Born charges with their ground state (22 atoms, 36 k-points, further k-points of its own for the field's response): 26 s on 16 vCPUs (AMD EPYC).", "phono3py and FourPhonon, phonon Boltzmann transport with three-phonon scattering and randomly sampled four-phonon processes, after a fit of force constants to given forces (22 atoms, 243 three-phonon q-points): 5.1 min on 16 vCPUs (AMD EPYC).", "Together these used 6.1 vCPU-hours."]}}